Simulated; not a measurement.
{"material": "amorphous Ge₃₃Ti₂₇Si₂₄Ta₁₆ oxide", "family": "optical oxide films and glasses", "design": {"base": "Ge", "second": "Ti", "second_percent": 27, "third": "Si", "third_percent": 24, "fourth": "Ta", "fourth_percent": 16}, "nominal_atomic_percent": {"Ge": 10.71, "O": 67.53, "Si": 7.79, "Ta": 5.19, "Ti": 8.77}, "method": "One cell of this glass, which learned potentials quenched from the melt and DFT then relaxed. One cell's values scatter about the glass's. Springs kept the hot anions from pairing. So fast a quench leaves more disorder than a real glass has, and the composition may really crystallise or unmix. VASP then calculated the cells in r²SCAN+rVV10 at one k-point, without spin. A cell counts as relaxed if no force is over 0.15 eV/Å. A learned potential proposes how the ions follow a strain or a field, and directions in which it slides are pinned. That can leave one cell's modulus a fifth too high. The moduli are Voigt's averages, an upper bound. Neighbours are counted within 1.32 times the cation's usual distance to its three nearest anions, and their means are over the cations. The mean bond length averages each kind of bond's median. The formation energy is from the elements' crystals and molecules, whose runs had their own cutoff and k-meshes, with no correction. The electrons' responses are plain r²SCAN's. The spectrum is of independent electrons on a finer mesh, with the empty bands raised by HSE06's shift. Tauc's line is fitted where α is 30,000 to 200,000 per cm, and no gap is given where it ends well below the cells' lowest transitions. The index is at 633 nm, from ε∞ in a finite field, with that spectrum's dispersion.", "check_against_measurements": {"summary": "Against measurements on dense films and bulk glasses of oxides and oxynitrides, this method's mean error, and its root-mean-square error in a change, were: density 1% low and 5% (45 cases); Young's modulus 18% low and 21% (29 cases); index 1% high and 3% (34 cases); dielectric constant κ 3% low and 37% (76 cases); Tauc gap 13% low and 23% (31 cases, and 1 with no value). Over amorphous materials of all sorts, they were 1% high and 2% for 50 bond lengths, and 1% high and 13% for 53 coordination numbers. No formation energy or thermal conductivity was compared.", "properties": {"density": {"bar": "met", "least_change_taken_as_resolved": "12%"}, "Young's modulus": {"bar": "missed, with an error in a change of 21% (23% among films), against a bar of 11% and 64% for predicting no change", "least_change_taken_as_resolved": "26%"}, "refractive index": {"bar": "missed, with an error in a change of 4.1% among films, against a bar of 3.5% and 19% for predicting no change", "least_change_taken_as_resolved": "7%"}, "dielectric constant κ": {"bar": "missed, with an error in a change of 37% (45% among films), against a bar of 15% and 90% for predicting no change", "least_change_taken_as_resolved": "57%"}, "Tauc gap": {"bar": "missed, with an error in a change of 23%, against a bar of 9% and 39% for predicting no change", "least_change_taken_as_resolved": "26%"}, "mean bond length": {"bar": "missed, with an error in a change of 2.7% among films, against a bar of 2% and 22% for predicting no change", "least_change_taken_as_resolved": "4%"}, "mean coordination number": {"bar": "missed, with an error in a change of 13% (15% among films), against a bar of 10% and 69% for predicting no change", "least_change_taken_as_resolved": "17%"}}}, "atoms_in_the_cell": {"Ge": 11, "O": 69, "Si": 8, "Ta": 6, "Ti": 8}, "density_g_per_cm3": 4.061, "youngs_modulus_gpa": 59.988, "mean_coordination": 4.455, "mean_bond_length_angstrom": 1.785, "formation_energy_ev_per_atom": -2.615, "bulk_modulus_gpa": 33.064, "shear_modulus_gpa": 25.045, "failures": [], "structure_from_the_learned_potential": {"cubic_cell_side_angstrom": 11.496, "positions_angstrom": {"Ge": [[5.781, 3.211, 4.781], [1.725, 6.045, 9.161], [4.166, 7.085, 10.616], [3.549, 1.061, 9.707], [8.89, 2.623, 4.525], [7.547, 7.251, 3.445], [4.712, 7.634, 2.148], [11.393, 9.748, 2.092], [9.88, 3.8, 6.891], [9.444, 7.271, 0.982], [7.459, 5.271, 8.192]], "O": [[6.768, 6.113, 4.509], [10.823, 8.282, 1.346], [1.608, 6.015, 3.288], [6.898, 9.658, 9.992], [5.459, 10.481, 4.686], [2.456, 6.965, 10.458], [9.259, 10.409, 10.824], [4.602, 8.098, 0.47], [10.631, 2.323, 7.504], [4.865, 3.408, 3.316], [4.035, 10.006, 7.05], [5.165, 8.033, 5.619], [4.697, 8.111, 9.268], [2.571, 0.015, 5.253], [11.208, 4.033, 2.72], [7.502, 0.304, 3.586], [0.399, 0.103, 6.808], [4.807, 11.324, 9.484], [0.073, 1.769, 1.242], [6.336, 6.338, 7.412], [1.034, 10.699, 1.29], [0.284, 7.072, 8.898], [8.145, 8.183, 0.235], [7.066, 4.032, 0.461], [6.767, 4.284, 9.435], [3.405, 8.058, 3.29], [10.474, 9.22, 8.79], [6.652, 2.033, 10.349], [4.627, 2.794, 0.806], [10.569, 6.765, 4.273], [4.238, 5.945, 2.447], [8.761, 6.197, 8.927], [10.975, 7.931, 6.557], [8.752, 1.609, 0.619], [5.674, 1.498, 5.211], [8.166, 4.103, 7.066], [8.895, 1.43, 5.767], [9.837, 10.285, 5.833], [7.403, 3.346, 4.083], [7.37, 10.648, 0.982], [0.761, 2.02, 10.082], [5.244, 0.858, 2.651], [0.445, 1.777, 3.935], [4.136, 2.696, 9.625], [5.328, 4.279, 6.043], [2.747, 5.789, 7.796], [6.436, 9.765, 7.165], [1.854, 3.331, 7.715], [0.944, 4.946, 5.627], [9.575, 1.966, 3.009], [4.723, 5.43, 10.727], [9.894, 10.74, 2.266], [2.651, 0.651, 8.261], [8.472, 8.458, 4.316], [2.876, 1.819, 2.651], [9.609, 3.752, 10.001], [1.453, 9.23, 7.672], [0.135, 11.072, 10.234], [9.524, 0.089, 8.492], [8.612, 6.462, 2.296], [0.094, 9.341, 3.795], [10.02, 3.882, 5.112], [3.568, 5.911, 5.093], [6.301, 8.163, 2.609], [2.814, 2.959, 5.268], [2.771, 0.663, 11.191], [10.104, 6.133, 11.377], [10.859, 4.81, 7.886], [0.766, 4.763, 9.896]], "Si": [[0.083, 8.397, 7.975], [4.4, 2.234, 2.306], [10.255, 10.613, 9.568], [5.929, 0.39, 4.056], [5.253, 9.572, 6.003], [11.186, 2.43, 2.64], [3.121, 6.429, 3.6], [7.897, 9.686, 11.257]], "Ta": [[8.123, 2.958, 10.944], [2.126, 10.921, 6.986], [10.265, 8.637, 4.951], [5.369, 3.635, 10.75], [8.477, 0.318, 1.978], [5.477, 9.743, 8.8]], "Ti": [[0.083, 5.318, 4.036], [2.202, 1.604, 4.33], [0.946, 0.692, 11.459], [0.448, 3.16, 8.776], [10.262, 5.494, 9.681], [10.068, 0.399, 6.782], [2.466, 4.478, 6.37], [5.48, 6.209, 5.79]]}}, "structure_relaxed_by_dft": {"cubic_cell_side_angstrom": 11.372, "positions_angstrom": {"Ge": [[5.591, 3.185, 4.804], [1.784, 5.958, 9.081], [4.211, 7.092, 10.464], [3.52, 1.088, 9.575], [8.722, 2.614, 4.464], [7.424, 7.101, 3.479], [4.672, 7.655, 2.103], [11.295, 9.61, 2.149], [9.837, 3.838, 6.773], [9.341, 7.121, 1.041], [7.424, 5.272, 8.113]], "O": [[6.606, 5.969, 4.534], [10.711, 8.147, 1.402], [1.564, 5.996, 3.157], [6.899, 9.531, 9.839], [5.361, 10.344, 4.518], [2.503, 6.859, 10.401], [9.206, 10.255, 10.823], [4.647, 8.138, 0.423], [10.524, 2.337, 7.403], [4.685, 3.436, 3.334], [4.013, 9.933, 6.939], [5.059, 7.942, 5.538], [4.614, 8.126, 9.089], [2.53, 11.264, 5.094], [11.115, 3.989, 2.61], [7.4, 0.361, 3.526], [0.394, 0.161, 6.674], [4.842, 11.3, 9.307], [0.024, 1.691, 1.19], [6.212, 6.292, 7.415], [1.095, 10.542, 1.353], [0.326, 7.003, 8.911], [8.046, 8.007, 0.249], [7.086, 3.988, 0.453], [6.836, 4.132, 9.295], [3.341, 8.053, 3.228], [10.311, 9.107, 8.733], [6.499, 1.989, 10.273], [4.523, 2.891, 0.805], [10.444, 6.687, 4.211], [4.196, 5.952, 2.34], [8.711, 6.19, 8.879], [10.759, 7.71, 6.572], [8.674, 1.52, 0.49], [5.534, 1.455, 5.179], [8.12, 4.183, 6.909], [8.77, 1.414, 5.704], [9.71, 10.145, 5.892], [7.215, 3.347, 4.109], [7.233, 10.472, 0.997], [0.872, 1.946, 9.974], [5.14, 0.925, 2.584], [0.324, 1.699, 3.883], [4.045, 2.753, 9.495], [5.041, 4.193, 6.1], [2.777, 5.735, 7.687], [6.428, 9.71, 6.972], [1.868, 3.294, 7.634], [0.986, 4.837, 5.505], [9.372, 2.014, 2.901], [4.868, 5.474, 10.509], [9.798, 10.612, 2.297], [2.616, 0.633, 8.146], [8.316, 8.307, 4.389], [2.736, 1.819, 2.559], [9.617, 3.68, 9.837], [1.39, 9.108, 7.552], [0.211, 10.891, 10.163], [9.458, 0.155, 8.506], [8.481, 6.295, 2.334], [0.098, 9.246, 3.866], [9.917, 3.854, 4.988], [3.491, 5.858, 4.982], [6.26, 8.103, 2.637], [2.751, 2.793, 5.211], [2.849, 0.612, 11.098], [10.03, 5.977, 11.33], [10.818, 4.833, 7.779], [0.823, 4.677, 9.823]], "Si": [[0.042, 8.271, 7.93], [4.263, 2.285, 2.279], [10.164, 10.492, 9.541], [5.827, 0.411, 3.968], [5.202, 9.49, 5.869], [11.009, 2.392, 2.568], [3.07, 6.409, 3.496], [7.812, 9.523, 11.167]], "Ta": [[8.06, 2.917, 10.731], [2.095, 10.775, 6.864], [10.117, 8.499, 4.979], [5.329, 3.618, 10.622], [8.383, 0.302, 1.913], [5.493, 9.714, 8.632]], "Ti": [[0.098, 5.249, 3.95], [2.09, 1.488, 4.239], [1.022, 0.617, 0.02], [0.47, 3.095, 8.713], [10.219, 5.455, 9.603], [9.939, 0.414, 6.747], [2.522, 4.365, 6.27], [5.324, 6.148, 5.796]]}}, "run_times": ["melt and quench on the learned potential PET-MAD-S 1.6 (with VASP's single points, to correct its pressure), 6 runs (98 to 102 atoms): 4,420 to 6,278 s each on 4 vCPUs (Intel Xeon).", "r²SCAN+rVV10 relaxation in VASP, 6 runs (98 to 102 atoms): 1,030 to 11,069 s each on 16 vCPUs (AMD EPYC, Intel Xeon).", "r²SCAN response to a field in VASP, 4 runs (98 to 102 atoms): 1,526 to 3,514 s each on 16 vCPUs (AMD EPYC, Intel Xeon).", "r²SCAN+rVV10 force constants in VASP, 4 runs (98 to 102 atoms): 1,141 to 1,921 s each on 16 vCPUs (AMD EPYC, Intel Xeon).", "r²SCAN+rVV10 elastic constants in VASP, 6 runs (98 to 102 atoms): 1,865 to 3,988 s each on 16 vCPUs (AMD EPYC, Intel Xeon).", "HSE06 levels in VASP, 4 runs (98 to 102 atoms): 256 to 348 s each on 16 vCPUs (AMD EPYC, Intel Xeon).", "r²SCAN optical spectrum in VASP, 4 runs (98 to 102 atoms): 557 to 1,030 s each on 16 vCPUs (AMD EPYC, Intel Xeon).", "r²SCAN response to a field in VASP (again, by damped steps, as the Born charges had missed their sum rule), 2 runs (98 atoms): 2,038 to 3,858 s each on 16 vCPUs (Intel Xeon)."]}